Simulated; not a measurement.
{"material": "amorphous SiO₂/largely crystalline HfO₂ with an oxide layer of 50% B and 50% Mo", "family": "dipole layers between amorphous silica and largely crystalline hafnia", "design": {"dopant": "Mo", "codopant": "B", "share": 50}, "added_cations_1e14_per_cm2": {"B": 3.63, "Mo": 3.63}, "method": "Learned potentials made this structure. NEP89 quenched the two films, and PET-MAD relaxed them, and then, with every mass set to 25 u, melted the middle of the stack at 5000 K, held it at 3200 K for 4.5 ps, cooled it to 1400 K in 9 ps and then to 100 K, and relaxed it. r²SCAN at 500 eV (PAW, Γ point, dipole correction) then relaxed it for up to 12 steps, towards 0.12 eV/Å. Atoms tagged 0 stayed where the potentials put them, and those tagged 2 moved as one body. The undoped stacks' and crystalline oxides' values were calculated beforehand in the DFT code, with the same PAW files. A threshold shift is the vacuum step of a blank, which is the same stack with a layer of HfO₂, less this stack's.", "check_against_measurements": "This method missed its check: for six elements, differences between mean shifts were 0.32 V off, where 0.25 was allowed and predicting no change gives 0.44. That supports a large change's direction, and not its size. The other quantities are unchecked. No measured shift was compared for B. No measured shift was compared for Mo.", "limits": "There is no silicon channel, gate metal or fixed charge, and the layer was put at the interface by hand. The potentials have no explicit long-range electrostatics. PET-MAD's energies favour large dipoles more than r²SCAN's do, so it probably exaggerates differences between layers. The slab's free faces can set its gap. The melt's height is fixed by an assumed volume for each oxide, which the added thickness mostly repeats.", "note": "This is one small glass. Its step scatters from glass to glass by 0.6 to 1.2 V, depending on the layer, so only the mean of many is a prediction. A state's shares are as the DFT code divides it among the atoms, and another division would give other shares.", "zero_of_the_shifts": "The blank only adds HfO₂ to HfO₂, which should shift nothing, yet its vacuum step lies 0.26 ± 0.05 V from that of the stack with no layer, for an unknown cause. So the zero of these shifts is unsure by about that much, and those from the blank were mostly more negative than the measured ones. This layer's mean shift is negative from the blank and positive from the stack with no layer, so the calculation doesn't show which way it moves a threshold.", "threshold_shift_of_all_cells_V": {"mean": -0.224, "standard_error": 0.072, "cells": 122, "mean_from_the_stack_with_no_layer": 0.048}, "r2SCAN": {"vacuum_step_hafnia_less_silica_eV": -0.144, "slab_gap_eV": 2.72, "highest_filled_state_shares": {"O": 0.95, "Si": 0.0, "Hf": 0.04, "Mo": 0.0, "B": 0.0}, "lowest_empty_state_shares": {"O": 0.37, "Si": 0.01, "Hf": 0.03, "Mo": 0.58, "B": 0.01}, "threshold_shift_V": -1.381, "largest_force_left_eV_per_angstrom": 0.242, "dopants": {"B": {"effective_coordination_number": 2.97, "oxygen_bond_angstrom": 1.369, "share_of_its_oxygens_on_Si": 0.0, "share_of_its_oxygens_on_Hf": 0.4}, "Mo": {"effective_coordination_number": 3.92, "oxygen_bond_angstrom": 1.789, "share_of_its_oxygens_on_Si": 0.17, "share_of_its_oxygens_on_Hf": 0.33}}, "Si_O_Si_bridges": 46, "oxygens_on_one_Si": 3, "O_O_bonds": 0}, "structure_from_the_learned_potentials": {"cell_angstrom": [10.5, 10.5, 30.0], "elements": "O Si Si O O O Si O O O O Si O Si Si O Si Si O O O Si Si O O O O O O O O O Si O O O Si Si O O O Si O O O O Si O Si O Si O O O O Si O O Si Si O O Si Si O O Si O Si O O O Hf O O Hf O O Hf O O O Hf Hf Hf O O Hf O O Hf O O Hf O O O Hf O O O O O O Hf Hf O O O O O O O O O O O Hf Hf O O O O O O Hf Hf O O Hf O O Hf Hf Hf O O O O Hf O Hf Hf Hf O O O O Mo B O O O Mo O O Mo O B O B O O O O O B Mo O O", "tags": "11011110011110101111101110110111100101000000001100000110011111001001000012212211222112212211122211111112211121121222122111212212221122222111122111111111111111111111111111", "positions_angstrom": [[1.466, 2.455, 9.707], [1.692, 8.068, 9.491], [0.545, 3.571, 8.952], [0.334, 2.951, 11.97], [0.005, 4.59, 10.102], [8.066, 2.291, 11.818], [4.767, 2.547, 11.62], [4.433, 6.752, 5.365], [5.133, 9.379, 5.861], [8.411, 9.185, 10.348], [4.851, 5.477, 9.607], [10.257, 4.632, 11.699], [9.809, 1.048, 13.482], [8.955, 9.348, 7.002], [5.117, 10.201, 12.21], [5.259, 4.156, 5.421], [0.19, 7.349, 13.074], [9.243, 7.855, 10.686], [1.279, 8.52, 12.677], [5.076, 2.058, 10.079], [8.67, 4.664, 12.062], [8.358, 6.497, 8.256], [2.254, 9.581, 11.926], [5.858, 3.686, 12.066], [3.172, 2.974, 11.678], [4.256, 7.725, 7.803], [8.633, 6.618, 9.848], [0.547, 5.8, 12.478], [6.817, 6.023, 8.179], [4.996, 1.278, 12.585], [9.291, 7.667, 12.285], [6.307, 9.526, 13.049], [5.817, 0.701, 9.52], [9.848, 2.943, 7.978], [9.446, 10.3, 8.216], [3.706, 9.515, 12.622], [4.066, 5.213, 5.799], [1.801, 2.202, 11.281], [5.896, 3.523, 7.832], [5.955, 1.586, 5.906], [10.474, 4.151, 5.689], [6.244, 3.152, 6.286], [1.408, 8.662, 8.039], [2.59, 8.597, 5.798], [10.284, 9.016, 6.076], [8.441, 7.936, 7.576], [7.404, 3.74, 11.516], [9.798, 0.846, 10.697], [6.064, 0.06, 6.52], [7.864, 3.404, 6.099], [1.165, 8.214, 6.506], [2.559, 4.74, 5.352], [1.379, 4.453, 7.855], [7.422, 0.948, 9.486], [1.799, 0.679, 11.808], [1.242, 4.994, 6.303], [0.971, 6.608, 6.335], [2.519, 6.668, 9.415], [9.525, 1.666, 12.082], [8.779, 0.102, 9.66], [5.423, 10.067, 10.616], [7.2, 4.137, 9.965], [9.262, 3.897, 6.764], [3.867, 6.323, 8.592], [2.481, 9.142, 10.384], [5.434, 0.229, 8.02], [4.122, 8.143, 6.204], [0.27, 7.868, 10.188], [6.134, 4.733, 8.893], [9.126, 5.378, 7.405], [7.634, 10.082, 6.363], [3.843, 5.244, 7.398], [3.62, 2.077, 19.175], [5.54, 7.614, 22.832], [5.538, 10.337, 22.638], [0.862, 9.891, 17.368], [9.039, 7.613, 22.83], [7.291, 5.127, 24.593], [0.2, 7.399, 19.475], [1.991, 0.806, 18.865], [9.042, 10.337, 22.639], [0.289, 2.687, 24.643], [9.039, 3.834, 24.22], [0.297, 2.232, 19.088], [8.964, 4.591, 20.617], [3.788, 5.128, 24.593], [9.037, 2.363, 22.83], [3.694, 7.518, 19.271], [3.788, 7.936, 24.645], [7.289, 2.686, 24.648], [9.172, 10.206, 20.476], [0.234, 3.66, 20.646], [10.425, 8.032, 17.305], [9.041, 9.084, 24.222], [0.29, 7.936, 24.644], [0.29, 10.378, 24.595], [7.252, 3.651, 21.101], [2.071, 4.802, 20.479], [6.202, 4.249, 15.847], [7.165, 6.256, 20.861], [8.854, 5.374, 14.912], [4.105, 8.225, 17.464], [0.292, 1.043, 20.942], [0.288, 5.128, 24.593], [2.04, 3.834, 24.22], [7.364, 7.162, 19.024], [3.664, 1.005, 20.98], [8.849, 3.09, 18.984], [7.289, 10.376, 24.595], [0.029, 10.42, 15.606], [7.327, 0.473, 20.859], [9.041, 5.087, 22.636], [6.693, 4.087, 18.596], [2.04, 10.336, 22.638], [5.54, 5.088, 22.637], [5.54, 2.363, 22.832], [2.623, 9.808, 16.465], [5.54, 3.834, 24.22], [7.289, 6.499, 23.119], [10.248, 3.454, 14.616], [1.963, 3.37, 18.971], [7.91, 3.215, 14.656], [2.04, 2.362, 22.83], [7.747, 9.206, 15.577], [3.79, 2.687, 24.646], [3.789, 1.247, 23.121], [5.703, 4.724, 20.58], [7.29, 7.936, 24.647], [2.038, 5.088, 22.637], [2.04, 9.084, 24.221], [1.925, 1.693, 14.58], [8.728, 8.495, 19.504], [0.288, 6.498, 23.119], [5.54, 9.084, 24.222], [0.288, 1.248, 23.12], [2.039, 7.614, 22.828], [3.789, 10.378, 24.596], [9.136, 5.991, 19.195], [7.725, 2.726, 16.942], [1.97, 10.072, 20.555], [3.848, 6.175, 20.964], [7.288, 1.248, 23.121], [3.789, 6.499, 23.119], [5.461, 10.226, 20.414], [5.242, 5.991, 18.697], [1.805, 8.73, 18.934], [4.196, 3.308, 17.538], [3.994, 3.649, 20.42], [9.585, 6.616, 16.208], [9.036, 4.038, 14.708], [3.957, 5.694, 16.268], [7.965, 6.818, 17.037], [0.381, 6.163, 21.059], [6.286, 8.818, 14.806], [2.019, 6.25, 19.09], [5.921, 8.478, 19.524], [0.353, 1.659, 15.165], [0.016, 7.358, 14.66], [7.237, 3.35, 15.832], [10.465, 5.387, 16.928], [7.724, 3.27, 18.214], [6.166, 7.136, 14.741], [0.464, 2.106, 16.93], [9.939, 0.303, 18.671], [4.84, 9.554, 15.671], [5.159, 0.872, 18.86], [3.808, 9.182, 16.57], [5.035, 4.788, 17.174], [0.284, 8.91, 20.896], [3.693, 8.992, 20.641]]}, "structure_after_r2SCAN": {"cell_angstrom": [10.5, 10.5, 30.0], "elements": "O Si Si O O O Si O O O O Si O Si Si O Si Si O O O Si Si O O O O O O O O O Si O O O Si Si O O O Si O O O O Si O Si O Si O O O O Si O O Si Si O O Si Si O O Si O Si O O O Hf O O Hf O O Hf O O O Hf Hf Hf O O Hf O O Hf O O Hf O O O Hf O O O O O O Hf Hf O O O O O O O O O O O Hf Hf O O O O O O Hf Hf O O Hf O O Hf Hf Hf O O O O Hf O Hf Hf Hf O O O O Mo B O O O Mo O O Mo O B O B O O O O O B Mo O O", "tags": "11011110011110101111101110110111100101000000001100000110011111001001000012212211222112212211122211111112211121121222122111212212221122222111122111111111111111111111111111", "positions_angstrom": [[1.458, 2.445, 9.706], [1.678, 8.06, 9.493], [0.545, 3.571, 8.952], [0.313, 2.908, 11.969], [0.008, 4.573, 10.105], [8.054, 2.249, 11.81], [4.752, 2.506, 11.63], [4.433, 6.752, 5.365], [5.133, 9.379, 5.861], [8.41, 9.149, 10.34], [4.852, 5.479, 9.599], [10.246, 4.591, 11.702], [9.79, 0.947, 13.478], [8.955, 9.348, 7.002], [5.082, 10.153, 12.221], [5.259, 4.156, 5.421], [0.163, 7.293, 13.101], [9.238, 7.817, 10.692], [1.234, 8.49, 12.689], [5.06, 2.013, 10.088], [8.66, 4.619, 12.034], [8.358, 6.497, 8.256], [2.207, 9.554, 11.949], [5.838, 3.65, 12.059], [3.158, 2.926, 11.681], [4.256, 7.725, 7.803], [8.621, 6.592, 9.846], [0.54, 5.762, 12.459], [6.817, 6.023, 8.179], [4.994, 1.232, 12.588], [9.277, 7.623, 12.285], [6.246, 9.434, 13.065], [5.803, 0.661, 9.537], [9.848, 2.943, 7.978], [9.446, 10.3, 8.216], [3.667, 9.48, 12.628], [4.066, 5.213, 5.799], [1.777, 2.174, 11.284], [5.896, 3.523, 7.832], [5.955, 1.586, 5.906], [10.474, 4.151, 5.689], [6.244, 3.152, 6.286], [1.408, 8.662, 8.039], [2.59, 8.597, 5.798], [10.284, 9.016, 6.076], [8.441, 7.936, 7.576], [7.386, 3.698, 11.517], [9.787, 0.816, 10.7], [6.064, 0.06, 6.52], [7.864, 3.404, 6.099], [1.165, 8.214, 6.506], [2.559, 4.74, 5.352], [1.379, 4.453, 7.855], [7.407, 0.899, 9.497], [1.77, 0.656, 11.819], [1.242, 4.994, 6.303], [0.971, 6.608, 6.335], [2.518, 6.669, 9.406], [9.507, 1.612, 12.101], [8.775, 0.07, 9.668], [5.397, 10.019, 10.622], [7.178, 4.112, 9.968], [9.262, 3.897, 6.764], [3.867, 6.323, 8.592], [2.439, 9.138, 10.399], [5.434, 0.229, 8.02], [4.122, 8.143, 6.204], [0.253, 7.828, 10.165], [6.134, 4.733, 8.893], [9.126, 5.378, 7.405], [7.634, 10.082, 6.363], [3.843, 5.244, 7.398], [3.511, 1.522, 19.18], [5.392, 7.024, 22.816], [5.39, 9.748, 22.623], [0.84, 9.43, 17.32], [8.891, 7.024, 22.815], [7.143, 4.538, 24.577], [0.052, 6.875, 19.441], [1.858, 0.295, 18.784], [8.894, 9.747, 22.623], [0.141, 2.097, 24.627], [8.891, 3.245, 24.204], [0.16, 1.761, 19.077], [8.792, 4.068, 20.587], [3.64, 4.538, 24.578], [8.889, 1.773, 22.815], [3.527, 6.986, 19.274], [3.64, 7.346, 24.63], [7.141, 2.096, 24.633], [9.036, 9.684, 20.424], [0.074, 3.136, 20.633], [10.231, 7.721, 17.285], [8.893, 8.494, 24.206], [0.142, 7.346, 24.629], [0.142, 9.789, 24.58], [7.099, 3.06, 21.017], [1.928, 4.279, 20.476], [6.012, 3.969, 15.795], [7.053, 5.676, 20.863], [8.726, 5.287, 14.705], [4.001, 7.612, 17.439], [0.165, 0.5, 20.921], [0.14, 4.539, 24.578], [1.892, 3.244, 24.204], [7.22, 6.61, 19.018], [3.506, 0.446, 20.961], [8.737, 2.65, 18.897], [7.141, 9.787, 24.58], [0.058, 10.292, 15.654], [7.184, -0.099, 20.846], [8.893, 4.498, 22.62], [6.672, 3.787, 18.504], [1.892, 9.747, 22.623], [5.392, 4.498, 22.621], [5.392, 1.773, 22.817], [2.62, 9.258, 16.403], [5.392, 3.245, 24.204], [7.141, 5.909, 23.104], [10.119, 3.338, 14.588], [1.87, 2.841, 19.001], [7.758, 3.152, 14.484], [1.892, 1.773, 22.815], [7.81, 8.256, 15.207], [3.641, 2.097, 24.63], [3.641, 0.658, 23.106], [5.565, 4.165, 20.574], [7.142, 7.346, 24.631], [1.89, 4.498, 22.621], [1.892, 8.494, 24.205], [1.859, 1.67, 14.718], [8.554, 7.972, 19.489], [0.14, 5.908, 23.103], [5.392, 8.495, 24.206], [0.14, 0.658, 23.104], [1.891, 7.025, 22.813], [3.641, 9.788, 24.581], [9.008, 5.479, 19.16], [7.736, 2.568, 16.752], [1.826, 9.548, 20.53], [3.668, 5.62, 20.952], [7.14, 0.659, 23.106], [3.641, 5.909, 23.103], [5.318, 9.641, 20.417], [4.998, 5.43, 18.71], [1.689, 8.215, 18.898], [4.231, 2.684, 17.572], [3.886, 3.082, 20.436], [9.357, 6.425, 16.109], [8.914, 3.934, 14.578], [3.594, 5.042, 16.362], [7.762, 6.444, 17.035], [0.231, 5.635, 21.031], [6.211, 8.298, 14.576], [1.849, 5.722, 19.074], [5.744, 7.883, 19.549], [0.263, 1.557, 15.232], [-0.01, 7.23, 14.674], [7.135, 3.197, 15.698], [10.225, 5.176, 16.798], [7.691, 2.978, 18.076], [5.808, 6.74, 14.081], [0.253, 2.036, 16.959], [9.842, -0.172, 18.618], [4.903, 8.914, 15.71], [4.997, 0.254, 18.848], [3.784, 8.59, 16.552], [4.833, 4.279, 17.193], [0.138, 8.38, 20.843], [3.529, 8.442, 20.654]]}, "run_times": ["melt and quench of 2 cells with the learned potential PET-MAD, 64 runs (170 atoms): 2,168 to 5,358 s each on 4 vCPUs (AMD EPYC, Intel Xeon).", "r²SCAN relaxation, 128 runs (170 atoms): 112 to 1,341 s each on 16 vCPUs (AMD EPYC, Intel Xeon).", "HSE06 single point, 4 runs (170 atoms): 652 to 922 s each on 16 vCPUs (AMD EPYC, Intel Xeon)."]}